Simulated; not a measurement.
{"formula": "SiC", "space_group": "P6_3mc", "property": "a dopant's or impurity's charge states, levels and formation energy", "of": {"defect": "Bi on Si's site", "site": ["Si", "2b", "1/3", "2/3", 0.2501]}, "series": ["Guests on Si's site in SiC (P6_3mc)", "Bi on Si's site in different crystals"], "results": {"r²SCAN": {"method": {"name": "r²SCAN supercell at one k-point, searched from several starting structures in PBEsol, corrected for its size, and set against HSE06's band edges, with the energies of the states that are stable or nearly so from a larger supercell of 184 atoms", "program": "VASP 6.6.1 for the supercells and the alignment of the band edges, and our DFT code for the host's permittivities, gap in HSE06 and competing phases, with our own scripts for the search, the relaxations and the size correction", "known_error": "As it's run here, 16 levels of single donors were 0.12 eV from measured ones on average, or 39% of their mean depth. It gave no value for 4 more, which may be the harder ones. The tests of the method as it's run here weren't blind: the calculation, and our rules for which values count, were refined after results on those cases had been seen, though nothing was fitted to them. With earlier builds and no larger supercell, a blind test missed our pass mark on 20 donors, whose depths were 0.15 eV from measured ones on average (75% of the mean depth). Formation energies were checked only for 8 interstitial 3d metals in Si, and were 0.43 eV (16%) from measured ones on average, and mostly too low.", "formation_energies": "They are VASP's, all lowered by 0.11 eV, which is our DFT code's difference from it on single points at a charge of +1, each with its own elements. That is because VASP's PAW files here are lighter."}, "values": {"host_band_gap_in_HSE06_eV": 3.14, "stable_charges": [1, 0], "further_charges_may_be_stable": true, "transition_levels": [{"charges": "+1/0", "above_valence_band_eV": null, "below_conduction_band_eV": null}], "formation_energy_with_fermi_level_at_valence_band_top_eV": {"+1": 3.38, "0": null, "-1": 9.88}, "formation_energy_with_fermi_level_in_mid_gap_eV": 4.95, "growth_for_these_energies": {"favours_the_defect": "most", "chemical_potentials_from_elements_at_0_K_eV": {"Bi": 0.0, "Si": -0.59}, "in_equilibrium_with": ["elemental Bi", "elemental C"]}, "unpaired_electrons": {"+1": 0, "0": 1}}, "bader_charges": {"method": "Bader's partition of r²SCAN's density in our DFT code, on VASP's structures and spins, in units of e. They are usually much smaller than formal charges.", "by_the_cell's_charge": {"+1": {"guest": 1.38, "atom_that_it_replaces": 2.88, "nearest_neighbours": [{"element": "C", "count": 4, "mean_charge": -2.4, "in_the_perfect_crystal": -2.89}]}}}, "second_code": {"method": "Our DFT code repeated the stable states in r²SCAN as single points on VASP's structures and spins, with its own PAW files and its own energies of the elements. It then searched each for a lower electronic state, with the spin free and the atoms held. The structures, the band edges, any change in a larger supercell and any hydrogen-like estimate are taken from the first calculation, so those aren't checked. For a localised carrier only the closed shell at its structure was repeated, since its energy is taken from that.", "formation_energy_from_the_elements_in_mid_gap": {"VASP_eV": 5.65, "dft_eV": 5.54, "difference_as_percent": -2.0}, "search_by_charge": {"+1": "It found no state more than 0.05 eV lower."}}}, "HSE06": {"method": {"name": "HSE06 supercell at one k-point, with the atoms relaxed from where r²SCAN left them after a search in PBEsol, and corrected for its size, with r²SCAN's changes of energy in a larger supercell of 184 atoms", "program": "Our DFT code, after the semilocal runs in VASP 6.6.1, with our own scripts for the search, the relaxations and the size correction", "known_error": "As it's run here, 19 levels of single donors were 0.10 eV from measured ones on average, or 32% of their mean depth. It gave no value for 1 more, which may be the harder ones. The tests of the method as it's run here weren't blind: the calculation, and our rules for which values count, were refined after results on those cases had been seen, though nothing was fitted to them. With an earlier build of VASP, no larger supercell and the atoms held, a blind test missed our pass mark on 20 donors, whose depths were 0.13 eV from measured ones on average (59% of the mean depth)."}, "values": {"host_band_gap_eV": 3.14, "stable_charges": [1, 0], "further_charges_may_be_stable": true, "transition_levels": [{"charges": "+1/0", "above_valence_band_eV": null, "below_conduction_band_eV": null}]}, "second_code": {"method": "For a random sample, VASP repeated this study in HSE06 with its own PAW files, from the same structures of r²SCAN's, which it relaxed. It shares the host's gap, the step from the supercell's k-point to the valence-band top, the permittivity and r²SCAN's changes in a larger supercell. It tried only the spins that r²SCAN had, and made no search for a lower state.", "formation_energy_from_the_elements_in_mid_gap": {"dft_eV": 5.5, "VASP_eV": 5.62, "difference_as_percent": 2.1}, "result": "Neither code has a settled deep level."}}, "DD-RSH-CAM": {"method": {"name": "DD-RSH-CAM supercell at one k-point, with the atoms relaxed from where r²SCAN left them after a search in PBEsol, and corrected for its size, with r²SCAN's changes of energy in a larger supercell of 184 atoms", "program": "Our DFT code, after the semilocal runs in VASP 6.6.1, with our own scripts for the search, the relaxations and the size correction", "known_error": "As it's run here, 20 levels of single donors were 0.15 eV from measured ones on average, or 50% of their mean depth, and mostly too deep. The tests of the method as it's run here weren't blind: the calculation, and our rules for which values count, were refined after results on those cases had been seen, though nothing was fitted to them. With an earlier build of VASP, no larger supercell and the atoms held, a blind test missed our pass mark on 17 donors, whose depths were 0.19 eV from measured ones on average (79% of the mean depth)."}, "values": {"host_band_gap_eV": 3.34, "stable_charges": [1, 0], "further_charges_may_be_stable": true, "transition_levels": [{"charges": "+1/0", "above_valence_band_eV": null, "below_conduction_band_eV": null}]}, "second_code": {"method": "For a random sample, VASP repeated this study in DD-RSH-CAM with its own PAW files, from the same structures of r²SCAN's, which it relaxed. It shares the host's gap, the step from the supercell's k-point to the valence-band top, the permittivity and r²SCAN's changes in a larger supercell. It tried only the spins that r²SCAN had, and made no search for a lower state.", "result": "Neither code has a settled deep level."}}}, "agreement": "The functionals r²SCAN, HSE06 and DD-RSH-CAM agree that this defect can turn positive (a donor level), and that it is stable at a charge of +1 and 0. A level counts here however deep it is, and needn't dope the crystal. Further charges may be stable in each. No level has a value in two of them. Levels that aren't settled in r²SCAN, HSE06 and DD-RSH-CAM are left out of this comparison, and may differ more. These results aren't independent: the hybrids start from r²SCAN's structures and spins, or from each other's, and try no other charge, and r²SCAN takes HSE06's band edges.", "formation_energy_from_the_elements_in_mid_gap": {"about": "The guest comes from its element at 0 K, and any atom that it replaces returns to its own, so no compound limits their chemical potentials. The Fermi level is in the middle of HSE06's gap, and each method has its own lowest charge there. The elements have r²SCAN's structures and magnetic orders in each method, but for weak moments and moves worth under 0.05 eV, and any change that r²SCAN found in a larger supercell is added in each. Unless it's noted otherwise, the r²SCAN and rev-vdW-DF2 values are VASP's, shifted by our DFT code's difference from it on single points in r²SCAN. The HSE06 value comes from the same code and supercells as its levels, with no dispersion forces. The rev-vdW-DF2 value comes from single points in VASP on r²SCAN's structures and spins, at each charge within 0.5 eV of the lowest in r²SCAN. HSE06's and rev-vdW-DF2's formation energies haven't been checked against measurements.", "r²SCAN": {"program": "VASP, shifted towards our DFT code", "charge": 1, "energy_eV": 5.54}, "HSE06": {"program": "our DFT code", "charge": 1, "energy_eV": 5.5, "by_charge_with_fermi_level_at_valence_band_top_eV": {"+1": 3.94}}, "rev-vdW-DF2": {"program": "VASP, shifted towards our DFT code", "charge": 1, "energy_eV": 5.55}, "agreement": {"on_the_sign": "they agree", "spread_eV": 0.05, "spread_as_percent_of_the_mean_size": 1}}, "explaining_quantities": {"about": "These are for the first supercell, and the charges that came out stable, except those whose energy is only an estimate. Each functional relaxes from the last one's structure, and stops once it's predicted to gain under 8 meV more (16 in r²SCAN, after its first step), so distances may be a few hundredths of an Å off its own minimum, or still the last one's. One k-point can split bonds that should be equal, by as much as 6% for a soft centre in a narrow gap, and so a splitting of that size doesn't show a real distortion. A guest's move off its site may be false too. Orbitals are Kohn–Sham ones at the supercell's one k-point, which misses the band edges, and count from that functional's own valence-band top with no correction for the cell's charge, so they aren't transition levels. The nearest atoms needn't all be bonded.", "host_band_edges_on_r²SCAN's_structure_with_the_mean_potentials_aligned": {"r²SCAN": {"valence_band_top_eV": 0.0, "conduction_band_bottom_eV": 2.61}, "HSE06": {"valence_band_top_eV": -0.48, "conduction_band_bottom_eV": 2.66}}, "host_static_permittivity_in_r²SCAN_principal_values": [9.8, 9.8, 10.4], "r²SCAN": {"moments_and_shares": "within VASP's atomic spheres", "nearest_atoms_of_the_replaced_atom_Å": {"C": [1.89, 1.89, 1.89, 1.89]}, "by_charge": {"+1": {"no_atom_moved_in_this_functional": true, "nearest_atoms_Å": {"C": [2.15, 2.15, 2.15, 2.16]}, "guest_off_its_site_Å": 0.0, "largest_move_of_a_host_atom_Å": 0.26, "the_cell's_moment_μB": 0, "highest_filled_orbital": {"eV": -0.2, "percent_on_the_guest": 1}, "lowest_empty_orbital": {"eV": 2.84, "percent_on_the_guest": 19}}, "0": {"is_settled": false, "nearest_atoms_Å": {"C": [2.21, 2.21, 2.22, 2.22]}, "guest_off_its_site_Å": 0.05, "largest_move_of_a_host_atom_Å": 0.37, "percent_of_the_trapped_carrier_on_the_guest": 26}}}, "HSE06": {"moments_and_shares": "Hirshfeld's and Voronoi's, in our DFT code", "nearest_atoms_of_the_replaced_atom_Å": {"C": [1.89, 1.89, 1.89, 1.89]}, "by_charge": {"+1": {"nearest_atoms_Å": {"C": [2.13, 2.13, 2.13, 2.14]}, "guest_off_its_site_Å": 0.0, "largest_move_of_a_host_atom_Å": 0.25, "the_cell's_moment_μB": 0, "highest_filled_orbital": {"eV": -0.21, "percent_on_the_guest": 0}, "lowest_empty_orbital": {"eV": 3.44, "percent_on_the_guest": 3}}}}, "DD-RSH-CAM": {"moments_and_shares": "Hirshfeld's and Voronoi's, in our DFT code", "nearest_atoms_of_the_replaced_atom_Å": {"C": [1.89, 1.89, 1.89, 1.89]}, "by_charge": {"+1": {"nearest_atoms_Å": {"C": [2.12, 2.12, 2.12, 2.13]}, "guest_off_its_site_Å": 0.0, "largest_move_of_a_host_atom_Å": 0.24, "the_cell's_moment_μB": 0, "highest_filled_orbital": {"eV": -0.22, "percent_on_the_guest": 0}, "lowest_empty_orbital": {"eV": 3.66, "percent_on_the_guest": 2}}}}}, "structure": {"host": {"relaxed_in": "r²SCAN", "relaxed_by": "our DFT code", "cell": {"a": 3.078, "c": 10.077}, "sites": [["Si", "2a", 0, 0, 0], ["Si", "2b", "1/3", "2/3", 0.2501], ["C", "2a", 0, 0, 0.1874], ["C", "2b", "1/3", "2/3", 0.4381]], "starting_structure": "a calculated one from the Alexandria database"}, "defect_in_r²SCAN": {"supercell_vectors_Å": [[0.0, 0.0, 10.077], [9.233, 5.331, 0.0], [0.0, 10.662, 0.0]], "the_16_nearest_atoms_from_the_guest_by_charge_Å": {"+1": [["C", 0.0, -2.02, -0.72], ["C", -1.75, 1.01, -0.72], ["C", 1.75, 1.01, -0.72], ["C", 0.0, 0.0, 2.16], ["Si", 1.58, 2.73, 0.0], ["Si", 3.15, 0.0, 0.0], ["Si", 1.57, -2.73, 0.0], ["Si", -1.58, 2.72, 0.0], ["Si", -1.57, -2.73, 0.0], ["Si", -3.15, 0.0, 0.0], ["Si", 1.58, 0.91, 2.58], ["Si", -1.58, 0.91, 2.58], ["Si", 0.0, -1.83, 2.58], ["Si", 0.0, -1.82, -2.59], ["Si", -1.58, 0.91, -2.59], ["Si", 1.58, 0.91, -2.59]], "0, not settled": [["C", 1.82, 1.04, -0.68], ["C", 0.04, 0.02, 2.21], ["C", -1.8, 1.1, -0.7], ["C", 0.06, -2.11, -0.7], ["Si", -1.56, 0.94, -2.53], ["Si", 0.04, -1.83, -2.53], ["Si", -3.12, 0.04, 0.03], ["Si", -1.52, -2.73, 0.03], ["Si", 1.62, 0.93, -2.52], ["Si", -1.57, 2.75, 0.03], ["Si", -1.53, 0.92, 2.62], ["Si", 1.6, -2.74, 0.03], ["Si", 0.04, -1.79, 2.62], ["Si", 1.62, 2.73, 0.03], ["Si", 3.18, 0.03, 0.03], ["Si", 1.61, 0.92, 2.62]]}}}, "notes": {"on all the methods": ["Charges from +1 to −1 were calculated, in a supercell of 96 atoms whose images lie 10.1 Å apart. There, at one mean-value k-point, away from Γ, VASP relaxed 28 defect structures with PBEsol, and then, with r²SCAN, the best at each charge that the defect held. A relaxation stops, often at its first step in the second functional, once it is predicted to gain under 4 meV more in the first or 8 meV in the second (16 after its first step), and that gain is counted. One that runs out of steps may have up to 50 meV left. The size correction (after Kumagai and Oba) uses a static permittivity of 9.8 to 10.4 by axis. Of the structures in PBEsol, 8 began from random distortions on the reported site, at charges of +1 and 0. Where PBEsol left other forms near the best there, the lowest few were relaxed in r²SCAN too. That stage found no clearly lower state that is counted. Each of two sites of Si had its own search through the charges. The numbers here are for the site Si2, on which the defect costs least in r²SCAN, to within 0.05 eV, at a charge of 0.", "Spin–orbit coupling is left out, and could move a level in the 6p shell of Bi by half an eV or more, though hardly one in its 6s shell.", "The levels on the other site are only for information, and are from r²SCAN's energies in the first supercell, counted from HSE06's valence-band top. On Si1 it costs 0.10 eV more in mid-gap, and has (+1/−1) unsettled at 2.95 eV. So a lower state on another site may have been missed.", "Only the nearest neighbours are listed, so longer bonds may be left out.", "An element's sites are numbered in the order in which the structure lists them.", "Every value leaves out spin–orbit coupling, which in r²SCAN hardly changes the host's gap.", "The host was relaxed with its symmetry kept. On a coarser k-mesh that both codes took, VASP's gap with the supercell's PAW files differs from our DFT code's in HSE06 by +0.004 eV (+0.1%), and in DD-RSH-CAM by +0.027 eV (+0.8%).", "DD-RSH-CAM's share of exact exchange comes from the electronic permittivity in r²SCAN, and wasn't made self-consistent. Fitted to the screening in the random-phase approximation on r²SCAN's bands, its inverse range is 1.45 Å⁻¹.", "The search can still miss a lower structure. In 91 settled defects of a random sample, twelve further random starting structures at each charge that they held lowered the least energy at some Fermi level by over 0.1 eV in 11, in r²SCAN's first supercell. The median of those falls was 0.4 eV (17% of the gap), and the largest 1.9 eV. Counting unstable charges too, 27 of 424 states fell by over 0.1 eV. This record's values include no such further random structures.", "To scale any error here, 0.1 eV is 3.2% of this crystal's gap in HSE06. The tests and other runs of ours that the methods' notes cite mostly used earlier builds of the programs."], "on r²SCAN": ["Aligned by the mean electrostatic potential, HSE06's valence-band top lies 0.48 eV below r²SCAN's, and its conduction-band bottom 0.05 eV above r²SCAN's, whose gap is 2.61 eV with the supercell's settings. Unless it is said below, a deep level stays put while those edges move, so its depth changes by that edge's shift.", "With r²SCAN, VASP also relaxed the states that are stable or nearly so in a larger supercell, of 184 atoms whose images lie 13.0 Å apart, and corrected them likewise. That changed their energies by −0.02 eV at +1, 0.00 eV at 0 and 0.00 eV at 0 with the electron trapped. The results include those changes, while the structures and the relaxation that follows a capture are the first cell's. Any other charge takes the change of the nearest one that was repeated without a trapped carrier. Counting from the valence-band top, the first cell alone gave (+1/0) at 2.72 eV. Not all of that is settled.", "It isn't known whether the defect can turn negative.", "At a charge of +1, it has 4 C at 2.15 Å, where Si had 4 C at 1.89 Å. At a charge of 0 the defect has the localised electron. 26% of its orbital is on one Bi, with 54% in all on four C nearby. The Bi's 4 bonds to C, of 2.15 Å, lengthen by 0.07 Å.", "The following capture's numbers are only for information, and aren't settled, since the energy of one of its two charges isn't. At a charge of 0 the defect can capture a hole from the valence-band top, which frees 2.75 eV. The atoms then move, by 1.1 amu^½ Å in mass-weighted distance, and give 0.41 eV to phonons, so the emission peaks at 2.33 eV. Of that relaxation, 0.10 eV is the correction for the cell's size, mostly for the ions' polarisation beyond it. The motion and its forces are only those within the cell. By the forces that set off that motion, the phonons' mean energy is 84 meV, and so the Huang–Rhys factor is 4.9. That makes the band 0.44 eV wide at half its height in the cold, and 0.46 eV at 300 K. The two states' parabolas cross 3.3 eV up, which is the classical barrier to capture without light. Any error in HSE06's gap passes into these energies.", "At a charge of 0 the electron is loosely trapped. In our tests such ones came out up to 1.1 eV deeper than in HSE06, so that charge's energy and levels aren't settled.", "These numbers aren't settled, and are only for information. With the Fermi level at the valence-band top, the formation energy came out at 6.12 eV at a charge of 0. A localised carrier's energy is from an orbital of the distorted cell without it, and moves with its band edge from r²SCAN to HSE06. Counted from the valence-band top, the runs put the level (+1/0) at 2.75 eV.", "The supercell's shape and volume were held, and the strain around this Bi reaches its images, so the formation energies may be too high or too low.", "HSE06 often makes so wide a gap too narrow, by a few tenths of an eV or, in the widest, by over 2 eV, so levels may lie further from one edge or both than is given, and one just inside the true gap may be missed. The edges' error also passes into the formation energies of charged states, and of those with a shallow or localised carrier.", "The chemical potentials rest on energies at 0 K in r²SCAN, by our DFT code, of the elements, the host and any competing phases, each relaxed within its symmetry and searched for lower magnetic states in small cells. Those phases were picked from lists of known and predicted crystals by earlier calculations and learned potentials' estimates, so one may have been missed. Unmeasured cells that seem to be only the host with a little of the guest weren't counted."], "on HSE06": ["Our DFT code then relaxed the perfect cell and four of the defect's structures in HSE06, on the same lattice. The perfect cell's atoms hardly moved. The valence-band top and the gap of 3.14 eV are HSE06's by our DFT code for the crystal's own cell, whose atoms were relaxed likewise, but on a k-mesh and with its symmetry kept. That hardly changed the gap.", "At each structure's end our DFT code searched for a lower electronic state, with the net spin free. The atoms were held in that search, so it can miss a state that is lower only once they have moved. For the states that count it found none more than 0.03 eV lower.", "With r²SCAN, VASP also relaxed the states that are stable or nearly so in a larger supercell, of 184 atoms whose images lie 13.0 Å apart, and corrected them likewise. That changed their energies by −0.02 eV at +1 and 0.00 eV at 0. HSE06 wasn't run in that cell, and its energies at those charges are given the same changes. Any other charge takes the change of the nearest one that was repeated without a trapped carrier. Where its own electron is spread and not trapped, that state takes the change of the one without it.", "As the Fermi level rises through the gap, the defect's charge goes from +1 to 0. (+1/0) isn't settled: at a charge of 0, the study in r²SCAN, with self-interaction taken out, traps its electron, and the hybrid binds it less than that study does, and by under 0.6 eV if at all, starting from a structure from that study. It isn't known whether the defect can turn negative.", "Counting from the valence-band top, the study from r²SCAN's energies, in the same gap, has (+1/0) at 2.75 eV. That study's energy at a charge of 0 isn't plain r²SCAN's, whose self-interaction tends to spread a carrier. The trapped electron's energy is taken from its orbital, as calculated in the same structure without that carrier. Not all of that study's levels are settled.", "At a charge of +1, it has 4 C at 2.13 Å, where Si had 4 C at 1.89 Å.", "The defect's own relaxation in HSE06 gained 0.02 eV at +1 and 0.02 eV at −1. With self-interaction taken out, the study in r²SCAN traps an electron 0.39 eV from the conduction-band bottom, at a charge of 0. Methods can differ by half an eV or more on such a carrier, even on one structure.", "These further numbers aren't settled. A state at a charge of 0 isn't counted, since a carrier is bound less than in r²SCAN with its self-interaction taken out. If it is counted, then by HSE06's own states, at +1, 0 and −1, (+1/0) lies 0.02 eV below the conduction-band bottom.", "No starting structure put a second electron into the first one's distortion, so a state with two may lie lower than any here, which would deepen its level or add one.", "HSE06 often makes so wide a gap too narrow, by a few tenths of an eV or, in the widest, by over 2 eV, so levels may lie further from one edge or both than is given, and one just inside the true gap may be missed."], "on DD-RSH-CAM": ["Our DFT code then relaxed the perfect cell and four of the defect's structures in DD-RSH-CAM, on the same lattice. The perfect cell's atoms hardly moved. The valence-band top and the gap of 3.34 eV are DD-RSH-CAM's by our DFT code for the crystal's own cell, whose atoms were relaxed likewise, but on a k-mesh and with its symmetry kept. That hardly changed the gap. DD-RSH-CAM's share of exact exchange falls from 100% at short range to 15% at long range, which is the inverse of the crystal's electronic permittivity, and is half way between at 0.3 Å.", "At each structure's end our DFT code searched for a lower electronic state, with the net spin free. The atoms were held in that search, so it can miss a state that is lower only once they have moved. For the states that count it found none more than 0.03 eV lower.", "With r²SCAN, VASP also relaxed the states that are stable or nearly so in a larger supercell, of 184 atoms whose images lie 13.0 Å apart, and corrected them likewise. That changed their energies by −0.02 eV at +1 and 0.00 eV at 0. DD-RSH-CAM wasn't run in that cell, and its energies at those charges are given the same changes. Any other charge takes the change of the nearest one that was repeated without a trapped carrier. Where its own electron is spread and not trapped, that state takes the change of the one without it.", "As the Fermi level rises through the gap, the defect's charge goes from +1 to 0. (+1/0) isn't settled: at a charge of 0, the study in r²SCAN, with self-interaction taken out, traps its electron, and the hybrid binds it less than that study does, and by under 0.6 eV if at all, starting from a structure from that study. It isn't known whether the defect can turn negative.", "Counting from the valence-band top, the study from r²SCAN's energies, in HSE06's gap of 3.1 eV, has (+1/0) at 2.75 eV. That puts (+1/0) 0.39 eV below HSE06's conduction-band bottom. That study's energy at a charge of 0 isn't plain r²SCAN's, whose self-interaction tends to spread a carrier. The trapped electron's energy is taken from its orbital, as calculated in the same structure without that carrier. Not all of that study's levels are settled.", "At a charge of +1, it has 4 C at 2.13 Å, where Si had 4 C at 1.89 Å.", "The defect's own relaxation in DD-RSH-CAM gained 0.01 eV at +1 and 0.04 eV at −1. With self-interaction taken out, the study in r²SCAN traps an electron 0.39 eV from the conduction-band bottom, at a charge of 0. Methods can differ by half an eV or more on such a carrier, even on one structure.", "These further numbers aren't settled. A state at a charge of 0 isn't counted, since a carrier is bound less than in r²SCAN with its self-interaction taken out. If it is counted, then by DD-RSH-CAM's own states, at +1, 0 and −1, (+1/0) lies 0.13 eV below the conduction-band bottom. The energy of so spread an electron depends on the cell. At its one k-point, the perfect crystal's lowest empty level lies 0.41 eV above the conduction-band bottom, and the electron gains up to 0.27 eV by exchange with itself.", "No starting structure put a second electron into the first one's distortion, so a state with two may lie lower than any here, which would deepen its level or add one."]}, "run_times": ["HSE06 single point, with a search for lower states, in our DFT code (96 atoms): 147 s on 8 vCPUs (AMD EPYC).", "HSE06 relaxation, with a search for lower states, in our DFT code (96 atoms): 65 s on 8 vCPUs (AMD EPYC).", "HSE06 band edges of the host in our DFT code, 2 runs (8 atoms): 6 to 9 s each on 16 vCPUs (AMD EPYC).", "HSE06 relaxation of the host's own cell in our DFT code (8 atoms): 11 s on 8 vCPUs (AMD EPYC).", "HSE06 relaxation, with a search for lower states, in our DFT code, 4 runs (96 atoms): 13 to 25 s each on one H200.", "DD-RSH-CAM single point, with a search for lower states, in our DFT code (96 atoms): 237 s on 8 vCPUs (AMD EPYC).", "DD-RSH-CAM relaxation, with a search for lower states, in our DFT code (96 atoms): 75 s on 8 vCPUs (AMD EPYC).", "DD-RSH-CAM band edges of the host in our DFT code, 2 runs (8 atoms): 7 to 9 s each on 16 vCPUs (AMD EPYC).", "DD-RSH-CAM relaxation of the host's own cell in our DFT code (8 atoms): 19 s on 8 vCPUs (AMD EPYC).", "DD-RSH-CAM relaxation, with a search for lower states, in our DFT code, 4 runs (96 atoms): 19 to 55 s each on one H200.", "HSE06 single point of a reference in our DFT code, 2 runs (2 atoms): 7 to 22 s each on 8 vCPUs (AMD EPYC).", "r²SCAN single point, with a search for lower states, in our DFT code, 3 runs (96 atoms): 30 to 68 s each on 8 vCPUs (AMD EPYC).", "r²SCAN single point of a reference in our DFT code, 2 runs (2 atoms): 2 to 3 s each on 8 vCPUs (AMD EPYC)."]}